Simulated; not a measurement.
{"formula": "Sc6RhBi2", "space_group": "P-62m", "property": "orbital make-up of the electronic states", "method": {"name": "r²SCAN, with Löwdin's projections of the states", "program": "our DFT code", "known_error": "In our tests on 61 crystals, our DFT code and VASP agreed within 0.05 eV on a centre and 1 point on a share nine times in ten, but another choice of orbitals often changes a share by 10 to 60% of itself, and typically moves a centre by 0.1 eV, or by 0.3 for an early metal's d and 0.7 for a metal's p."}, "notes": ["Our DFT code projects the states on free atoms' orbitals, made orthogonal by Löwdin's method, and our own script averages over energy, so counts and shares are approximate.", "A shell's centre is the mean energy of the middle 80% of its filled states, over all its element's atoms, and its marks are the means around their 10% and 90% points. Its count includes its share of the bonds, so a formally empty shell has one too.", "Energies are from the Fermi level, and states are counted down to −12 eV, or −17 for Sc 3d, Bi 6s and Bi 6p. A shell may have gaps between its marks, so its centre is a mean and needn't be a level. Weight in a distant band can pull a mark far out, and the centre too.", "Densities of states are of both spins, and are converged to about 5%, except beside narrow peaks and in dips. Those at the Fermi level are averaged over about 0.1 eV, so beside a steep edge they take in its tail.", "The rest of the states lies in shells that aren't named, such as most elements' outer s, or in no orbital, as between the atoms. Most metals' empty p shells aren't projected on, so their neighbours' counts and shares take in part of that weight.", "The d shell of Sc is wide enough to take in part of the neighbours' states, so its weight in the filled states and at the Fermi level can be too high.", "These states are calculated without spin–orbit coupling, which would split Bi 6p."], "caution": "The crystal's structure or ground state is in some doubt; see the notes after the results.", "structure": {"cell": {"a": 7.816, "c": 3.955}, "sites": [["Sc", "3f", 0.39, 0, 0], ["Sc", "3g", 0.7646, 0, 0.5], ["Rh", "1a", 0, 0, 0], ["Bi", "2d", "1/3", "2/3", 0.5]], "relaxed_in": "r²SCAN", "starting_structure": "a calculated one from the Open Quantum Materials Database"}, "values": {"filled_shells": {"Sc 3d": {"electrons_per_atom": 1.8, "centre_eV": -1.67, "lower_mark_eV": -3.9, "upper_mark_eV": -0.3}, "Rh 4d": {"electrons_per_atom": 8.4, "centre_eV": -2.92, "lower_mark_eV": -3.5, "upper_mark_eV": -2.3}, "Bi 6s": {"electrons_per_atom": 1.7, "centre_eV": -11.64, "lower_mark_eV": -12.1, "upper_mark_eV": -9.8}, "Bi 6p": {"electrons_per_atom": 4.0, "centre_eV": -3.28, "lower_mark_eV": -4.7, "upper_mark_eV": -1.5}}, "states_at_the_fermi_level_per_eV_per_atom": 0.58, "mean_states_per_eV_per_atom_in_ranges_from_the_fermi_level": {"−1.5 to 0 eV": 0.7, "−0.3 to 0 eV": 0.57, "0 to 0.3 eV": 0.94, "0 to 1.5 eV": 1.12}, "shares_at_the_fermi_level_percent": {"Sc 3d": 82, "Rh 4d": 4, "Bi 6p": 2, "the rest": 12}, "states_at_the_fermi_level_per_eV_per_atom_of_its_element": {"Sc 3d": 0.71, "Rh 4d": 0.21, "Bi 6s": 0.009, "Bi 6p": 0.059}}, "ground_state": {"method": "r²SCAN", "program": "our DFT code", "energy_above_hull_meV_per_atom": 10, "magnetic_order": "ferromagnetic"}, "notes_on_the_results": {"notes": ["Within 1.5 eV of the Fermi level the density of states, per eV and atom and averaged over about 0.1 eV, is highest (1.59) at +1.45 eV. Within 1.5 eV of the Fermi level it is lowest (0.36) at the lower end of that range.", "The remaining notes are on the crystal's structure and ground state.", "DFT often gives a metal weak moments that the real one lacks, so this one's may not be real."]}, "run_times": {"this_property": ["Our DFT code, r²SCAN single point with density of states (9 atoms, 324 k-points, 1,700-point k-mesh for the density of states, spin-polarised): 55 s on 16 vCPUs (AMD EPYC)."]}}